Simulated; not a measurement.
{"step": "N(CH3)3* + O* → CH3N(CH2)CH3* + OH*", "face": "Ru(0001)", "about": "Part of a network of reactions for the thermal atomic layer deposition of Ru on itself. The slab was cut from the crystal at rev-vdW-DF2's lattice (a = 2.711, c = 4.276 Å), and is 6.4 Å thick, with its lowest 50% of atoms held. In rev-vdW-DF2's tests of this slab with Cl, CO and an adatom, a finer k-mesh than the energies' moved an energy of adsorption by up to 0.01 eV (0.5%), a wider cell (where the site was the same) by 0.01 eV (0.6%), and more held layers by 0.07 eV (3.3%), where the percentages are of those energies' mean size.", "method": "Plane-wave PAW DFT in our DFT code. rev-vdW-DF2 made the structures and vibrations, from starts that learned potentials proposed, and r²SCAN+rVV10, optB88-vdW and RPBE are single points on those structures. optB88-vdW is close kin to rev-vdW-DF2, so their agreement shows little, and RPBE has no dispersion, so it binds large fragments too weakly. A star marks what is adsorbed. Each fragment is alone in its cell on a clean face, where a film that grows is crowded and rough. Energies are electronic, with no zero-point energy unless they say so. The slab is Ru64, with its lowest 32 atoms held, in a cell of 1.02 nm² by 22.5 Å, with a dipole correction. Its k-mesh is 2×2 shifted for structures and 3×3 shifted for energies, which are extrapolated from a Gaussian smearing of 0.2 eV. Each energy had a search for lower electronic states. rev-vdW-DF2's also tested for a magnet, and the other methods have spin only where it found one. Wavenumbers are with the slab held still, so by the reduced mass the stretch of a bond to one of its atoms is too low, by up to about half where that atom is much the lighter. Reactants and products are each at their lowest found, and apart, from runs that aren't among those timed here. Atoms count as bonded within 1.22 times the sum of their covalent radii plus 0.1 Å, and hollows of different stacking aren't told apart.", "search": "The learned potential PET-MAD began 18 scans and 40 guesses with the bonds half made, and refined the lowest, which it also tried at 24 other places. Another learned potential climbed from 32 copies of the lowest tops. DFT tried 2 of the lowest paths, and a lower one may exist. Moves between sites and conformers are taken to be faster than the step. One calculator jumped between all these structures, which is the likely cause of any warning on its trajectory's energy.", "known_errors": ["Against 15 barriers of small molecules on Ru, Rh, Ir and NiAl, derived from measurements (three are those of functionals that match molecular beams, one of them RPBE), the mean absolute error was 0.41 eV (46% of the mean size) in rev-vdW-DF2, 0.50 (55%) in r²SCAN+rVV10, 0.35 (39%) in optB88-vdW and 0.16 (18%) in RPBE. On average rev-vdW-DF2 put the 7 from the gas 0.56 eV (77%) too low, the 5 splittings on the surface 0.29 eV (31%) too low and the 3 recombinations 0.28 eV (22%) too high. In rev-vdW-DF2, 29 differences between them of over 0.2 eV (0.87 on average) were 58% off, and 86% had the right sign. So rev-vdW-DF2 missed our pass mark (0.2 eV and 25%, with differences under 50% off and 85% right in sign). RPBE met it. Trends between faces are barely tested. No measured case had a halogen, a precursor or a large ligand, or was on Mo or a silicide.", "A random 162 steps were searched again on PET-MAD alone, about three times as hard and from another seed. In rev-vdW-DF2 its top was over 0.1 eV lower (about 14% of a typical barrier) in 24, and that much higher in 11. Only 10 of the lower ones were converged saddles that lead to the products, and those were at most 0.5 eV lower.", "As a test of the program alone, VASP made r²SCAN+rVV10 single points on the same structures for 1099 steps of smaller fragments without spin. Its barriers differed from our DFT code's by a mean 0.004 eV (0.6% of their mean size), and by at most 0.03."], "outcome": "The top is a saddle that was converged on DFT's forces, with a negative curvature along its mode. DFT relaxations from its two sides gave the structures before and after it. Those could stop at 0.05 eV/Å, so either may be a shelf and no true minimum.", "top_above_the_reactants_eV": {"rev-vdW-DF2": 1.54, "r²SCAN+rVV10": 1.58, "optB88-vdW": 1.65, "RPBE": 1.7, "range": "0.16 eV, 10% of their mean size (0.11 eV without RPBE)"}, "reaction_energy_eV": {"rev-vdW-DF2": 0.33, "r²SCAN+rVV10": 0.33, "optB88-vdW": 0.46, "RPBE": 0.52, "range": "0.19 eV, 46% of their mean size (0.13 eV without RPBE)", "signs": "agree"}, "rates": {"about": "By transition-state theory, at kT/h over the highest in free energy of the top and the two sides, with no tunnelling, diffusion or count of equivalent paths. Where two fragments meet, a constant is per site, and is to be multiplied by both coverages. The adsorbate's atoms vibrate harmonically on a rigid slab, with imaginary modes and those under 50 cm⁻¹ raised to that, which understates the entropy of what is loosely bound.", "°C": [200, 300, 400], "forward": {"rev-vdW-DF2_zero_point_change_to_the_top_eV": -0.17, "rev-vdW-DF2_prefactor_over_the_top_at_300_°C_per_s": "2.3e+12", "log10_rate_constant_per_s": {"rev-vdW-DF2": [-2.3, 0.3, 2.2], "r²SCAN+rVV10": [-2.7, 0.0, 1.9], "optB88-vdW": [-3.5, -0.7, 1.3], "RPBE": [-4.0, -1.1, 0.9], "range": [1.7, 1.4, 1.3], "range_without_RPBE": [1.2, 1.0, 0.9]}}, "backward": {"rev-vdW-DF2_zero_point_change_to_the_top_eV": -0.08, "rev-vdW-DF2_prefactor_over_the_top_at_300_°C_per_s": "3.9e+12", "log10_rate_constant_per_s": {"rev-vdW-DF2": [0.6, 2.7, 4.1], "r²SCAN+rVV10": [0.2, 2.4, 3.9], "optB88-vdW": [0.7, 2.8, 4.2], "RPBE": [0.8, 2.9, 4.3], "range": [0.6, 0.5, 0.4], "range_without_RPBE": [0.5, 0.4, 0.3]}}}, "in_rev-vdW-DF2": {"apart": {"N(CH3)3*": "N to 1 Ru", "O*": "O to 3 Ru", "CH3N(CH2)CH3*": "C to 2 Ru; N to 1 Ru", "OH*": "O to 3 Ru"}, "along_the_path": {"before": {"eV_against_the_top_on_the_structures_mesh": -1.5, "parting_C6–H7_Å": 1.1, "forming_H7–O14_Å": 2.7, "bonded": "N to 1 Ru; O to 3 Ru"}, "top": {"eV_against_the_top_on_the_structures_mesh": 0.0, "parting_C6–H7_Å": 1.47, "forming_H7–O14_Å": 1.26, "bonded": "N to 1 Ru; C to 1 Ru; H to 1 Ru; O to 3 Ru"}, "after": {"eV_against_the_top_on_the_structures_mesh": -1.12, "parting_C6–H7_Å": 4.49, "forming_H7–O14_Å": 0.97, "bonded": "N to 1 Ru; C to 2 Ru; H to 1 Ru; O to 3 Ru"}}, "at_the_top": {"bonds_to_the_slab_Å": {"N5–Ru(s)": [2.25], "C6–Ru(s)": [2.33], "H7–Ru(s)": [1.87], "O14–Ru(s)": [2.05, 2.07, 2.2]}, "own_bonds_Å": {"C1–N5": 1.48, "N5–C6": 1.49, "N5–C10": 1.49}, "bader_charge_e": -0.72, "bader_charges_e": {"C1": 0.29, "N5": -0.92, "C6": 0.0, "C10": 0.28, "O14": -0.96}, "work_function_eV": {"clean": 5.3, "with_it": 4.1}, "d_band_centre_of_the_bonded_atoms_when_clean_eV": -1.46, "largest_move_of_a_slab_atom_Å": 0.11, "wavenumbers_cm-1": "1446i 75 108 140 203 220 285 307 319 327 359 423 429 472 554 627 807 946 970 1000 1069 1073 1126 1163 1206 1219 1363 1368 1386 1408 1418 1431 1436 1592 2798 2819 2892 2903 2906 2981 3010 3022", "structure_Å": "C1 0.00 0.00 2.83; H2 -0.31 -0.03 3.89; H3 1.01 0.41 2.74; H4 -0.71 0.67 2.29; N5 -0.04 -1.36 2.25; C6 -1.44 -1.86 2.27; H7 -2.63 -1.10 1.85; H8 -1.44 -2.96 2.23; H9 -1.91 -1.61 3.25; C10 0.83 -2.24 3.07; H11 1.86 -1.86 3.01; H12 0.49 -2.24 4.12; H13 0.81 -3.26 2.66; O14 -3.68 -0.57 1.38; Ru(s) 0.48 -1.42 0.06; Ru(s) -2.16 -1.49 0.09; Ru(s) -5.00 -1.48 0.07; Ru(s) -3.58 0.99 0.06"}}, "run_times": ["a search for a fragment's poses with the learned potential PET-MAD (77 atoms): 395 s on 16 vCPUs (Intel Xeon).", "a search for a step's saddles with the learned potential PET-MAD (78 atoms): 1,653 s on 16 vCPUs (Intel Xeon).", "rev-vdW-DF2 search for a saddle and its ends in our DFT code, with the learned potential PET-MAD choosing the steps (78 atoms): 550 s on 16 vCPUs (AMD EPYC).", "rev-vdW-DF2 relaxation of a slab in our DFT code (64 atoms): 29 s on 16 vCPUs (AMD EPYC).", "rev-vdW-DF2 single point on a slab in our DFT code, with a search for lower electronic states, 3 runs (64 to 78 atoms): 16 to 310 s each on 16 vCPUs (AMD EPYC).", "r²SCAN+rVV10 single point on a slab in our DFT code, with a search for lower electronic states, 2 runs (64 to 78 atoms): 130 to 160 s each on 16 vCPUs (AMD EPYC).", "optB88-vdW single point on a slab in our DFT code, with a search for lower electronic states, 2 runs (64 to 78 atoms): 32 to 169 s each on 16 vCPUs (AMD EPYC, Intel Xeon).", "RPBE single point on a slab in our DFT code, with a search for lower electronic states, 2 runs (64 to 78 atoms): 24 to 81 s each on 16 vCPUs (AMD EPYC, Intel Xeon).", "searches for saddles and their ends with a learned potential, and not DFT (78 atoms): 15 s on one shared H100.", "rev-vdW-DF2 force constants of an adsorbate by finite differences in our DFT code, 3 runs (78 atoms): 614 to 1,023 s each on 16 vCPUs (Intel Xeon)."]}